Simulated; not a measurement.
{"formula": "ZnHfN2", "space_group": "I4_1/amd", "property": "band gap under pressure", "method": {"name": "r²SCAN, from cells of slightly less and more volume with the shape and atoms relaxed, at 0 K", "program": "dft", "known_error": "In our tests of r²SCAN on nine mostly stiff crystals without moments, the gap's dE/d ln V was on average 1.0 eV from the measured one and its dE/dP 7 meV per GPa, though a soft crystal's error per GPa can be many times that."}, "notes": ["The slopes leave out spin–orbit coupling, which can change them.", "The remaining notes are on the crystal's structure and ground state.", "The gap in r²SCAN is typically 20 to 30% too narrow, by our tests."], "caution": "Some of these results are doubtful; see the notes after them.", "structure": {"origin_choice": 2, "cell": {"a": 4.351, "c": 9.585}, "sites": [["Zn", "4a", 0, 0.75, 0.125], ["Hf", "4b", 0, 0.25, 0.375], ["N", "8e", 0, 0.25, 0.1445]], "relaxed_in": "r²SCAN", "starting_structure": "a calculated one from the Alexandria database"}, "values": {"gap_slope_with_pressure_meV_per_GPa": null, "gap_slope_with_log_volume_eV": null, "least_direct_gap_slope_with_log_volume_eV": null, "hydrostatic_bulk_modulus_GPa": 162}, "ground_state": {"method": "r²SCAN", "program": "dft", "energy_above_hull_meV_per_atom": 64, "band_gap_eV": 1.47, "band_gap_with_spin_orbit_eV": 1.48, "magnetic_order": "none"}, "notes_on_the_results": {"notes": ["With 2% less and more volume (steps of 0.02 in ln V), and the shape and atoms relaxed, the pressure changes by +3.48 and −3.01 GPa, which is a bulk modulus of 162 GPa. Each 1% of volume changes a by 0.05% and c by 0.90%.", "The r²SCAN gap changes by −92 meV when squeezed and by −172 meV when stretched. Those make no single slope. The squeezed side alone gives a dE/d ln V of 4.60 eV and the stretched side −8.60, and neither counts as a result.", "The least direct gap changes by −61 meV when squeezed and by −209 meV when stretched. Those make no single slope. The squeezed side alone gives a dE/d ln V of 3.06 eV and the stretched side −10.43, and neither counts as a result.", "The remaining notes are on the crystal's structure and ground state.", "The crystal lies 64 meV per atom above another structure of this formula, one from the Materials Project in space group P3m1."]}, "run_times": {"this_property": ["r²SCAN relaxation in a fixed cell, 7 runs (8 atoms, 400 k-points): from 7 s (1 step) to 11 s (3 steps) on 4 vCPUs (AMD EPYC), summing to 59 s.", "r²SCAN single point with band energies, 3 runs (8 atoms, 128 k-points, bands at 39 k-points): 6 to 7 s each on 4 vCPUs (AMD EPYC), summing to 20 s.", "Together these used 5.3 vCPU-minutes."]}}